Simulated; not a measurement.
{"formula": "K2LiVO4", "space_group": "C2/m", "property": "spin–orbit splittings at the band edges", "method": {"name": "r²SCAN with spin–orbit coupling", "program": "dft", "known_error": "In our tests on 11 semiconductors with no atom heavier than tellurium, r²SCAN's split-off energies were typically 5% under the measured ones (in Carrier and Wei, arXiv:cond-mat/0403409), while its gaps are usually too narrow, and its spin splittings have had only one test against measurement (Sakano et al., arXiv:1205.3005)."}, "notes": ["The bands, and so the gap, were made self-consistent with spin–orbit coupling, with no atom moved.", "The crystal has an inversion, which with time reversal keeps every level twofold, so no band's spins are split.", "Coordinates of k are in the reciprocal axes of the conventional cell.", "The remaining notes are on the crystal's structure and ground state.", "In a chromate or an alkali metal's vanadate, the gap in r²SCAN can be too wide, as four were by 15 to 23% in our tests."], "structure": {"cell": {"a": 8.368, "b": 7.68, "c": 7.479, "beta": 90.34}, "sites": [["K", "4g", 0, 0.2154, 0], ["K", "4i", 0.299, 0, 0.3245], ["Li", "4h", 0, 0.1765, 0.5], ["V", "4i", 0.2875, 0, 0.7444], ["O", "4i", 0.0975, 0, 0.6567], ["O", "4i", 0.279, 0, 0.9728], ["O", "8j", 0.1123, 0.3193, 0.3282]], "relaxed_in": "r²SCAN", "starting_structure": "a measured one from the Crystallography Open Database"}, "values": {"r²SCAN_gap_without_the_coupling_eV": 4.39, "r²SCAN_gap_with_the_coupling_eV": 4.39, "valence_top_at": "Γ", "conduction_bottom_at": "zone-boundary point k = (1, 0, 0)", "valence_spin_splitting_meV": 0, "valence_spin_splitting_coefficient_α_eV_Å": 0, "conduction_spin_splitting_meV": 0, "conduction_spin_splitting_coefficient_α_eV_Å": 0}, "ground_state": {"method": "r²SCAN", "program": "dft", "energy_above_hull_meV_per_atom": 0, "magnetic_order": "none"}, "notes_on_the_results": {"notes": ["Without the coupling, neither edge is a threefold level that lies clear of the other bands, so no split-off energy is given."]}, "run_times": {"this_property": ["r²SCAN+SOC single point with band energies (16 atoms, 36 k-points, with a search for the band edges over many further k-points): 15 s on 16 vCPUs (AMD EPYC)."]}}